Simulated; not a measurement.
{"formula": "LaRu2As2", "space_group": "I4/mmm", "property": "plasma frequency and Fermi velocity", "method": {"name": "r²SCAN", "program": "The DFT code and BoltzTraP2 26.3.1", "known_error": "In our tests on 28 metals, its plasma frequencies missed the measured ones by 13% in the median and were mostly too high, most of all in the magnets Fe and FeSn, at 1.7 and 2.6 times the measured."}, "notes": ["BoltzTraP2 interpolated the bands from 187 irreducible k-points. The sums over the Fermi surface are at 300 K, without spin–orbit coupling. The plasma frequency is Drude's, unscreened. All electrons are taken to have one mean free path λ, which isn't calculated. Correlations that make electrons heavier are left out."], "values": {"plasma_frequency_eV": 4.21, "rms_fermi_velocity_1e5_m_per_s": 5.29, "resistivity_times_mean_free_path_1e-16_ohm_m2": 15.1, "lowest_plasma_frequency_eV": 3.48, "highest_plasma_frequency_eV": 5.39, "resistivity_times_mean_free_path_along_best_axis_1e-16_ohm_m2": 9.26, "resistivity_times_mean_free_path_along_worst_axis_1e-16_ohm_m2": 21.9}, "structure": {"cell": {"a": 4.176, "c": 10.943}, "sites": [["La", "2a", 0, 0, 0], ["Ru", "4d", 0, 0.5, 0.25], ["As", "4e", 0, 0, 0.362]], "relaxed_in": "r²SCAN", "starting_structure": "a calculated one from the Materials Project"}, "ground_state": {"method": "r²SCAN", "program": "dft", "energy_above_hull_meV_per_atom": 8, "magnetic_order": "none"}, "notes_on_the_results": {"notes": ["The plasma frequency is 3.48 eV in the ab plane and 5.39 along c, with a root mean square of 4.21.", "The resistivity times λ is 21.9 × 10⁻¹⁶ Ω m² in the ab plane and 9.26 along c, with a harmonic mean of 15.1."]}, "run_times": {"this_property": ["r²SCAN single point with band energies, 3 runs (5 atoms, 512 k-points): from 6 s (bands at 89 k-points) to 28 s (bands at 320 k-points) on 4 vCPUs (AMD EPYC), summing to 41 s.", "BoltzTraP2, band interpolation and Boltzmann transport, 2 runs (5 atoms, 4 bands): 5 s (89 irreducible k-points) and 5 s (187 irreducible k-points) on 4 vCPUs (Intel Xeon).", "Together these used 3.4 vCPU-minutes."]}}